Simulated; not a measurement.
{"formula": "CsVF4", "space_group": "P2/c", "property": "surface energy and band edges", "of": {"face": "(1 0 -1)", "termination": "half a plane of Cs2F2, with 3 F at 1.68 Å beneath it as cut"}, "method": {"name": "r²SCAN+U (U = 1 eV on V) on a slab", "program": "dft"}, "notes": ["The cut leaves half of one plane on each side, and a face that ends in a whole plane can have very different values.", "The cut breaks 17.6 Cs–F (3.04 to 3.23 Å) and 3.9 V–F (1.95 to 2.02 Å) bonds per nm², for the two new faces together.", "The slab is bare and stoichiometric. A learned potential (PET-OMat) chose its cut and starting positions, from which r²SCAN+U relaxed it, with its middle held.", "The remaining notes are on the crystal's structure and ground state.", "In our tests on five chlorides and bromides, the gap in r²SCAN with a U was up to 1.5 eV too narrow. We have tested no fluoride, whose gap may be several eV too narrow.", "r²SCAN+U can choose the wrong magnetic order, or give one to a crystal that really has none.", "With a U, an order of the d orbitals can distort a crystal far more than it really does."], "caution": "Some of these results are doubtful; see the notes after them.", "values": {"surface_energy_J_per_m2": null, "ionisation_energy_eV": null, "electron_affinity_eV": null}, "structure": {"cell": {"a": 7.757, "b": 6.568, "c": 10.971, "beta": 134.73}, "sites": [["Cs", "2e", 0, 0.4513, 0.25], ["Cs", "2f", 0.5, 0.5194, 0.25], ["V", "2a", 0, 0, 0], ["V", "2d", 0.5, 0, 0], ["F", "4g", 0.014, 0.2845, 0.9848], ["F", "4g", 0.2066, 0.0284, 0.2451], ["F", "4g", 0.2952, 0.0439, 0.5402], ["F", "4g", 0.4552, 0.2841, 0.987]], "relaxed_in": "r²SCAN+U (U = 1 eV on V)", "starting_structure": "a calculated one from the Materials Project", "slab": {"atoms": 96, "thickness_A": 15.5, "surface_cell": {"a": 7.79, "b": 13.14, "gamma": 90.0}}}, "ground_state": {"method": "r²SCAN+U", "program": "dft", "energy_above_hull_meV_per_atom": 0, "magnetic_order": "antiferromagnetic", "kind_of_order_is_decided_in_this_method": false}, "notes_on_the_results": {"notes": ["More than 3.5 Å below the face, neighbouring atoms move 0.7 Å against each other as the slab relaxes, so it may no longer be a piece of this crystal. So its figures are unreliable, and none is given as a value.", "In the slab, the orbitals that have a U started from the crystal's own filling. The free atoms were slightly shaken. Some or all of the outer V ions ended in another filling than the crystal's. The outer ions' other fillings weren't searched, and one may lie lower.", "The remaining notes are on the crystal's structure and ground state.", "The crystal's structure is within 0.1 Å of space group Pmmn.", "The crystal's relaxation began in space group Pmmn with 24 atoms in the primitive cell, and didn't keep that symmetry.", "The magnetic order is undecided, since the lowest states are too close to rank with confidence."], "on_the_method": {"known_error": "None applies, since it gives no value."}}, "run_times": {"this_property": ["The learned potential PET-OMat, first guess at the structure, which DFT may not use (48 atoms): 13 s on 4 vCPUs (AMD EPYC).", "The learned potential PET-OMat, screening and relaxations of candidate slabs, 4 runs: from 4.5 min (at most 96 atoms, 1 face) to 18 min (at most 200 atoms, 7 faces) on 16 vCPUs (AMD EPYC), summing to 37 min.", "r²SCAN+U relaxation in a fixed cell, 14 runs (spin-polarised): from 76 s (48 atoms, 18 k-points, 6 steps) to 21 min (96 atoms, 6 k-points, cell with vacuum, 14 steps) on 16 vCPUs (AMD EPYC), summing to 1.8 h.", "r²SCAN+U single point, 21 runs (spin-polarised): from 22 s (48 atoms, 24 k-points) to 16 min (144 atoms, 6 k-points, cell with vacuum) on 16 vCPUs (AMD EPYC), summing to 67 min.", "r²SCAN+U single point with band energies, 5 runs (spin-polarised): from 17 s (48 atoms, 8 k-points, bands at 1 k-point) to 18 min (144 atoms, 12 k-points, bands at 17 k-points, cell with vacuum) on 16 vCPUs (AMD EPYC), summing to 42 min.", "HSE06 single point with band energies (48 atoms, 8 k-points, bands at 2 k-points, spin-polarised): 2.4 min on 32 vCPUs (AMD EPYC).", "HSE06 single point, 2 runs (48 atoms, 4 k-points, spin-polarised, cell with vacuum): 3.0 to 3.6 h each on 16 vCPUs (AMD EPYC).", "HSE06 single point (96 atoms, 2 k-points, spin-polarised, cell with vacuum): 6.7 h on 32 vCPUs (AMD EPYC).", "HSE06 single point, with its SCF unconverged, 3 runs (96 atoms, spin-polarised, cell with vacuum): from 15 min (2 k-points) to 65 min (6 k-points) on 32 vCPUs, summing to 2.0 h.", "Together these used 451 vCPU-hours.", "These runs were for 6 cuts of its faces together."]}}